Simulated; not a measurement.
{"formula": "Al4GeO8", "space_group": "C2/m", "property": "point defect", "of": {"defect": "Si on Al's site", "site": ["Al", "4i", 0.4622, 0, 0.2856]}, "method": {"name": "r²SCAN supercell at one k-point, searched from several starting structures in PBEsol, corrected for its size, and set against HSE06's band edges", "program": "VASP 6.6.1, with our DFT code for the band edges and the permittivity, and pydefect 0.10.1 for the correction"}, "notes": ["The remaining notes are on the crystal's structure and ground state.", "The gap in r²SCAN is typically 20 to 30% too narrow, by our tests."], "caution": "Some of these results are doubtful; see the notes after them.", "structure": {"cell": {"a": 11.731, "b": 2.911, "c": 9.144, "beta": 124.61}, "sites": [["Al", "4i", 0.2396, 0, 0.6357], ["Al", "4i", 0.4622, 0, 0.2856], ["Ge", "2a", 0, 0, 0], ["O", "4i", 0.1072, 0, 0.69], ["O", "4i", 0.1651, 0, 0.2205], ["O", "4i", 0.3557, 0, 0.5403], ["O", "4i", 0.4386, 0, 0.0773]], "relaxed_in": "r²SCAN", "starting_structure": "a calculated one, made by putting other elements into a structure from the Materials Project or the Crystallography Open Database and relaxing it with the learned potential PET-OMat"}, "values": {"host_band_gap_eV": 5.95, "stable_charges": [1, 0], "further_charges_may_be_stable": true, "transition_levels": [{"charges": "+1/0", "above_valence_band_eV": null, "below_conduction_band_eV": null}], "formation_energy_with_fermi_level_at_valence_band_top_eV": {"+1": -2.61, "0": null, "-1": 8.68}, "formation_energy_with_fermi_level_in_mid_gap_eV": 0.36, "growth_for_these_energies": {"favours_the_defect": "most", "chemical_potentials_from_elements_at_0_K_eV": {"Si": -3.56, "Al": -4.11}, "in_equilibrium_with": ["the phases into which the crystal would decompose, in its place", "elemental Ge", "solid Al₂O₃ from the Materials Project", "solid Al₂GeO₅ (structure by analogy)", "solid Al₂SiO₅ from the Materials Project"]}, "unpaired_electrons": {"+1": 0, "0": 1}}, "ground_state": {"method": "r²SCAN", "program": "our DFT code", "energy_above_hull_meV_per_atom": 16, "magnetic_order": "none"}, "notes_on_the_results": {"notes": ["Charges from +1 to −1 were calculated, in a supercell of 104 atoms whose images lie 10.8 Å apart. There, at one mean-value k-point, away from Γ, VASP relaxed 14 defect structures with PBEsol, and then, with r²SCAN, the best at each charge that the defect held. A relaxation stops, often at its first step in the second functional, once it is predicted to gain under 4 meV more in the first or 8 meV in the second, and that gain is counted. One that runs out of steps may have up to 50 meV left. The size correction (after Kumagai and Oba) uses a static permittivity of 7.5 to 9.0 by axis. Of two sites it is on the one that is lowest at a charge of +1, by 0.43 eV in PBEsol. Its other charges were started only there, and on another site its levels may differ.", "Aligned by the mean electrostatic potential, HSE06's valence-band top lies 0.92 eV below r²SCAN's, and its conduction-band bottom 0.23 eV above r²SCAN's, whose gap is 4.79 eV with the supercell's settings. Unless it is said below, a deep level stays put while those edges move, so its depth changes by that edge's shift.", "It isn't known whether the defect can turn negative.", "At a charge of +1, it has 4 O at 1.64 to 1.67 Å, where Al had 4 O at 1.74 to 1.80 Å. At a charge of 0 the defect has the localised electron. 42% of its orbital is on one Ge, with 46% in all on five O nearby. The Ge's 6 bonds to O, of 1.84 to 2.02 Å, lengthen by between 0.05 and 0.29 Å.", "At a charge of −1 it or the atoms near it can rearrange, but the best such structure that was found misses being stable by 0.41 eV where it comes nearest: it has 4 O at 1.63 to 1.75 Å, where Al had 4 O at 1.74 to 1.80 Å, and one O atom has moved 1.0 Å off its site.", "These energies put the crystal 16 meV per atom above its competing phases of other formulas, which is within the functional's error, so it is taken as level with them, which narrows the chemical potentials' range or fixes them.", "The following capture's numbers are only for information, and aren't settled, since the energy of one of its two charges isn't. At a charge of 0 the defect can capture a hole from the valence-band top, which frees 4.93 eV. The atoms then move, by 1.8 amu^½ Å in mass-weighted distance, and give 1.75 eV to phonons, so the emission peaks at 3.18 eV. Of that relaxation, 0.38 eV is the correction for the cell's size, mostly for the ions' polarisation beyond it. The motion and its forces are only those within the cell. By the forces that set off that motion, the phonons' mean energy is 77 meV, and so the Huang–Rhys factor is 23. That makes the band 0.87 eV wide at half its height in the cold, and 0.91 eV at 300 K. The two states' parabolas cross 1.4 eV up, which is the classical barrier to capture without light. Any error in HSE06's gap passes into these energies.", "At a charge of 0 the electron is loosely trapped. In our tests such ones came out up to 1.1 eV deeper than in HSE06, so that charge's energy and levels aren't settled.", "These numbers aren't settled, and are only for information. With the Fermi level at the valence-band top, the formation energy came out at 2.32 eV at a charge of 0. A localised carrier's energy is from an orbital of the distorted cell without it, and moves with its band edge from r²SCAN to HSE06. Counted from the valence-band top, the runs put the level (+1/0) at 4.93 eV.", "O₂ is taken as no richer than at 1000 K and 1 bar, and all else is at 0 K. With the Fermi level less than 2.61 eV above the valence-band top its energy is below zero, so it would form until it had pushed the Fermi level back.", "Only the nearest neighbours are listed, so longer bonds may be left out. HSE06 often makes so wide a gap too narrow, by a few tenths of an eV or, in the widest, by over 2 eV, so levels may lie further from one edge or both than is given, and one just inside the true gap may be missed. The edges' error also passes into the formation energies of charged states, and of those with a shallow or localised carrier."], "on_the_method": {"known_error": "Twenty donors' levels were 0.15 eV from measured ones on average, but the seven deeper than 0.1 eV were 0.4 off and the worst 1.4; formation energies were 0.5 eV off for Schottky and Frenkel pairs, nearly all in halides, and a like calculation of neutral oxygen vacancies was 0.8 eV off."}}, "run_times": {"this_property": ["Our DFT code, r²SCAN single point (13 atoms, 80 k-points): 5 s on 4 vCPUs (Intel Xeon).", "Our DFT code, HSE06 single point with band energies (13 atoms, 48 k-points, bands at 1 k-point): 23 s on 16 vCPUs (Intel Xeon).", "Our DFT code, r²SCAN single point with band energies (13 atoms, 144 k-points, bands at 4 k-points): 9 s on 4 vCPUs (Intel Xeon Platinum 8488C).", "Our DFT code, r²SCAN DFPT Γ-point phonons, permittivity and Born charges with their ground state (13 atoms, 80 k-points, further k-points of its own for the field's response): 13 s on 16 vCPUs (AMD EPYC).", "pydefect, finite-size charge corrections, 17 runs: 2 to 3 s each on 4 vCPUs, summing to 42 s.", "Its runs, timed or not, include those on the perfect crystal, and any on an element, but not those behind its hull of competing phases."]}}